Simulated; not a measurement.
{"formula": "Y2SiO5", "space_group": "C2/c", "property": "core-level binding energy in X-ray photoemission", "of": {"line": "O 1s"}, "method": {"name": "HSE06 without the valence electrons' spin–orbit coupling, with a core electron taken out of one atom in a supercell of 96 atoms, and the valence electrons relaxed (ΔSCF)", "program": "dft", "known_error": "In our tests without moments, this calculation in HSE06 missed 25 measured lines of B to Ti by 0.45 eV on average, mostly on the low side."}, "notes": ["The hole leaves the supercell charged. The DFT code adds 0.58 eV for its periodic images, with the electrons' permittivity of 3.3 to 3.4 that it gives in r²SCAN.", "Counted from the valence band's top, an energy tells as much of that top as of the atom's charge, and a spectrum that is counted from the Fermi level would lie higher.", "The sites of O are numbered as the structure lists them, and a value without a site is the mean over its atoms.", "The energies are the calculation's own, with no measured line to set their scale. In the supercell, the DFT code's search for a lower state of the electrons was off. Satellites, vibrations and surfaces are left out.", "The remaining notes are on the crystal's structure and ground state.", "The gap in r²SCAN is typically 20 to 30% too narrow, by our tests."], "structure": {"cell": {"a": 14.434, "b": 6.736, "c": 10.424, "beta": 122.21}, "sites": [["Y", "8f", 0.0366, 0.2446, 0.4652], ["Y", "8f", 0.1415, 0.1237, 0.8351], ["Si", "8f", 0.1814, 0.4094, 0.3076], ["O", "8f", 0.0179, 0.0955, 0.8976], ["O", "8f", 0.0896, 0.4984, 0.1419], ["O", "8f", 0.1191, 0.2131, 0.3203], ["O", "8f", 0.2037, 0.1465, 0.6752], ["O", "8f", 0.2005, 0.4322, 0.9375]], "relaxed_in": "r²SCAN", "starting_structure": "a measured one from the Crystallography Open Database"}, "values": {"binding_energy_from_the_valence_band_top_eV": 526.8, "binding_energy_from_the_valence_band_top_by_site_eV": {"O1": 525.85, "O2": 526.85, "O3": 527.24, "O4": 526.96, "O5": 527.07}, "counted_from": "the valence band's top"}, "ground_state": {"method": "r²SCAN", "program": "dft", "energy_above_hull_meV_per_atom": 0, "magnetic_order": "none"}, "notes_on_the_results": {"notes": ["The same calculation in plain r²SCAN gives a mean of 528.24 eV. Part of that difference is the core's own, and alike in all of the element's crystals."]}, "run_times": {"this_property": ["HSE06 single point (32 atoms, 12 k-points): 58 s on 16 vCPUs (AMD EPYC).", "r²SCAN DFPT permittivity and Born charges with their ground state (32 atoms, 30 k-points): 5.3 min on 16 vCPUs (AMD EPYC).", "pydefect, image-charge correction: 2 s on 4 vCPUs (AMD EPYC).", "HSE06 ΔSCF core-level binding energy from a ground state and a spin-polarised core-hole run, 5 runs (96 atoms, 4 k-points): 36 to 51 min each on 32 vCPUs (AMD EPYC), summing to 3.5 h.", "r²SCAN single point (32 atoms, 12 k-points): 16 s on 4 vCPUs (Intel Xeon).", "r²SCAN ΔSCF core-level binding energy from a ground state and a spin-polarised core-hole run, 5 runs (96 atoms, 4 k-points): 59 s to 1.8 min each on 16 vCPUs, summing to 6.7 min.", "Together these used 116 vCPU-hours."]}}